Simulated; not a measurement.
{"property": "binding energies and charge levels of a defect pair", "host": "α-quartz SiO₂", "formula": "SiO2", "space_group": "P3_221", "defect": "Ga on a site of Si next to Sn on a site of Si", "symbol": "Ga_Si–Sn_Si", "method": "The defects' values and the gaps are calculated by DFT, and not measured. The main ones are the hybrid HSE06's, with PBE0's and r²SCAN's beside them where those were obtained. The program is the DFT code, a plane-wave PAW code, at 420 eV, with one mean-value k-point in each supercell. In every functional the cell is held at r²SCAN's lattice, and the host's sites and the distances between them are r²SCAN's. At each charge r²SCAN relaxed many starts in the small cell (sites, bonds made or broken, spins and random moves), and the best of those in the main cell. HSE06 then relaxed the best few at the charges that might be stable, with further starts where a carrier might settle on one atom. PBE0, whose gap is wider, relaxed HSE06's lowest states again. Charged cells have Kumagai and Oba's correction (Phys. Rev. B 89, 195205), by our own code, with the static permittivity. Band edges are the perfect crystal's in the same functional, a hybrid's from a coarse mesh plus r²SCAN's change to a fine one, and they aren't shifted to the measured gap. As a check of the size, r²SCAN's lowest structures were relaxed again in the large cell. There is no spin–orbit coupling, dispersion term or vibrational energy. Each run's spin is collinear and fixed. Open shells with no net spin were tried only on dangling bonds in a covalent crystal, or where some moments had turned over by themselves. Holes on separate anions were mostly tried only with parallel spins, so their net spin is undecided.", "known_error": "Against 60 measured levels of pairs, most of them in Si and none a deep one in an oxide, this method's HSE06 missed by 0.09 eV on average and by at most 0.42, so close levels or spins may be in the wrong order, and 14 of the 60 came out metastable or at or beyond a band's edge. Against 18 measured binding energies HSE06 missed by 0.21 eV on average and by at most 0.74, nearly always binding too strongly. Other functionals' values weren't checked against measurements. Levels in wide-gap oxides and nitrides are probably less sure, since they move with the share of exact exchange. The large cell moved about 95% of r²SCAN's levels and bindings by 0.09 eV or less, though it tends to move a layered host's further. Searching 61 defects again, with three times the random moves, found a lower state in HSE06 for 5 of them, by 0.2 to 0.5 eV, and at 7 of 183 stable charges.", "definitions": "The two parts are nearest neighbours of their kinds of site, and an interstitial lies beside its partner or on an atom beside it. A binding energy is the separate parts' energy less the pair's, so it's positive where they attract. At a fixed charge the parts share it in the cheapest way that their counted states allow, which may leave a hole (h⁺) or an electron (e⁻) to the crystal. At a given Fermi level each has its own stable charge, and electrons come and go at that level. A neutral defect is the lowest of its neutral state and its charged ones with their carriers given to the crystal, at the band's edge or self-trapped. Each charge has the lowest sites, shape and spin that were found for it, so a level may join states on unlike sites. Levels are thermodynamic. Stable charges, structures and unlabelled values are HSE06's. A level at or just beyond an edge is of a localised state, and may lie inside the real gap, above all where HSE06's is too narrow. Another functional's values are for the same charges, from its own valence band, and may lie outside its own gap. They're left out where no such state was obtained in it, or its lowest isn't counted. A state isn't counted if a carrier has over 30% of its weight spread on the far half of the atoms, so shallow, hydrogen-like levels are missing, and such a donor or acceptor shows as charged across the gap. Nor is one in which the host breaks down at an extreme charge, by joining its anions with more holes than the parts bring or by further atoms leaving their sites, though most that have a milder charge's shape do count, as do most pairs with v_O at +2. Such states weren't searched in full. A state's energy is its cell's less the perfect cell's, with its electrons exchanged at the valence band's top and no reservoir for its atoms. Its nearest atoms are in Å from its middle. An atom's moment is the spin in its share of the cell, which can be a neighbour's dangling bond's. A small v is a vacancy.", "notes_with_values_in_HSE06_unless_they_name_another_method": ["Some of these results are doubtful; see the notes after them."], "band_gap_eV": {"HSE06": 7.78, "PBE0": 8.55, "r2SCAN": 6.6}, "binding_energies": {"at_fixed_charge": [{"reaction": "Ga_Si(+1) + Sn_Si(0) → Ga_Si–Sn_Si(+1)", "doubt": "Undecided, since in HSE06 it would move by +0.6 eV with the rearranged states that aren't counted.", "binding_eV": {"HSE06": 0.17, "PBE0": 0.18, "r2SCAN": 0.04, "r2SCAN_in_the_large_cell": 0.03}}, {"reaction": "Ga_Si(0) + Sn_Si(0) → Ga_Si–Sn_Si(0)", "binding_eV": {"HSE06": 0.16, "PBE0": 0.16, "r2SCAN": 0.07, "r2SCAN_in_the_large_cell": 0.05}}, {"reaction": "Ga_Si(-1) + Sn_Si(0) → Ga_Si–Sn_Si(-1)", "binding_eV": {"HSE06": -0.05, "PBE0": -0.05, "r2SCAN": -0.02, "r2SCAN_in_the_large_cell": -0.01}}, {"reaction": "Ga_Si(-1) + Sn_Si(-1) → Ga_Si–Sn_Si(-2)", "binding_eV": {"HSE06": -1.02, "PBE0": -1.02, "r2SCAN": -0.99, "r2SCAN_in_the_large_cell": -0.96}}], "by_fermi_level_in_HSE06": [{"fermi_level": "the valence band's top", "reaction": "Ga_Si(+1) + Sn_Si(0) → Ga_Si–Sn_Si(+1)", "doubt": "Undecided, since in HSE06 it would move by +1.2 eV with the rearranged states that aren't counted.", "binding_eV": {"HSE06": 0.17}}, {"fermi_level": "mid-gap", "reaction": "Ga_Si(-1) + Sn_Si(0) → Ga_Si–Sn_Si(-1)", "binding_eV": {"HSE06": -0.05}}, {"fermi_level": "the conduction band's bottom", "reaction": "Ga_Si(-1) + Sn_Si(-1) → Ga_Si–Sn_Si(-2)", "binding_eV": {"HSE06": -1.02}}], "between_neutral_defects_in_HSE06": {"binding_eV": {"HSE06": 0.16}, "with_their_carriers_in_the_crystal": []}}, "stable_charges_in_HSE06": [1, 0, -1, -2], "charge_transition_levels": [{"transition": "(+1/0)", "above_valence_band_eV": {"HSE06": 0.16, "PBE0": 0.56, "r2SCAN": -0.21, "r2SCAN_in_the_large_cell": -0.18}, "below_conduction_band_in_HSE06_eV": 7.62}, {"transition": "(0/-1)", "above_valence_band_eV": {"HSE06": 1.59, "PBE0": 1.98, "r2SCAN": 0.88, "r2SCAN_in_the_large_cell": 0.87}, "below_conduction_band_in_HSE06_eV": 6.2}, {"transition": "(-1/-2)", "above_valence_band_eV": {"HSE06": 7.2, "PBE0": 7.6, "r2SCAN": 6.19, "r2SCAN_in_the_large_cell": 6.18}, "below_conduction_band_in_HSE06_eV": 0.58}], "parts_alone": {"Ga_Si": {"stable_charges_in_HSE06": [1, 0, -1], "charge_transition_levels": [{"transition": "(+1/0)", "above_valence_band_eV": {"HSE06": 0.15, "PBE0": 0.53, "r2SCAN": -0.18, "r2SCAN_in_the_large_cell": -0.16}, "below_conduction_band_in_HSE06_eV": 7.63}, {"transition": "(0/-1)", "above_valence_band_eV": {"HSE06": 1.38, "PBE0": 1.77, "r2SCAN": 0.79, "r2SCAN_in_the_large_cell": 0.81}, "below_conduction_band_in_HSE06_eV": 6.4}]}, "Sn_Si": {"stable_charges_in_HSE06": [0, -1], "charge_transition_levels": [{"transition": "(0/-1)", "above_valence_band_eV": {"HSE06": 6.23, "PBE0": 6.62, "r2SCAN": 5.22, "r2SCAN_in_the_large_cell": 5.23}, "below_conduction_band_in_HSE06_eV": 1.56}]}}, "states": [{"method": "HSE06", "charge": 2, "stable_for_fermi_levels_eV": null, "net_spin_μB": 3, "structure": "One Sn lies 0.85 Å from a 4-fold site of Si, with 4 O at 1.87 to 2.20 Å. One Ga lies on a 4-fold site of Si, with 4 O at 1.74 to 1.88 Å. Those two atoms are 3.71 Å apart. Its largest moments, in μB, are 0.93 on O, 0.74 on O, 0.70 on O and 0.11 on O.", "energy_eV": {"HSE06": -8527.035}, "of_which_Kumagai_Oba_correction_eV": 1.591}, {"method": "HSE06", "charge": 1, "stable_for_fermi_levels_eV": [0.0, 0.16], "net_spin_μB": 2, "structure": "One Sn lies 0.44 Å from a 4-fold site of Si, with 4 O at 1.87 to 2.07 Å. One Ga lies on a 4-fold site of Si, with 4 O at 1.74 to 1.92 Å. Those two atoms are 3.55 Å apart. Its largest moments, in μB, are 0.94 on O and 0.82 on O.", "energy_eV": {"HSE06": -8527.722}, "of_which_Kumagai_Oba_correction_eV": 0.5, "nearest_atoms": ["Sn -0.55 1.34 1.02", "Ga 0.55 -1.34 -1.02", "O 1.38 -0.71 -2.42", "O 1.30 -1.96 0.42", "O -1.08 2.85 0.06", "O 1.28 1.34 1.46", "O -1.63 0.36 2.24", "O -0.76 -0.06 -0.49", "O -0.70 -2.64 -1.68"], "next_state_found": {"method": "HSE06", "higher_by_eV": {"HSE06": 0.04}, "net_spin_μB": 2, "structure": "One Sn lies on a 4-fold site of Si, with 4 O at 1.89 to 2.03 Å. One Ga lies 0.37 Å from a 4-fold site of Si, with 4 O at 1.74 to 1.95 Å. Those two atoms are 3.51 Å apart. Its largest moments, in μB, are 0.93 on O and 0.79 on O."}}, {"method": "HSE06", "charge": 0, "stable_for_fermi_levels_eV": [0.16, 1.59], "net_spin_μB": 1, "structure": "One Sn lies on a 4-fold site of Si, with 4 O at 1.89 to 2.00 Å. One Ga lies 0.46 Å from a 4-fold site of Si, with 4 O at 1.76 to 1.98 Å. Those two atoms are 3.48 Å apart. Its largest moments, in μB, are 0.90 on O.", "energy_eV": {"HSE06": -8527.558}, "of_which_Kumagai_Oba_correction_eV": 0, "nearest_atoms": ["Sn -1.39 0.28 -1.01", "Ga 1.39 -0.28 1.01", "O 2.88 -0.54 0.12", "O 0.28 -1.65 1.25", "O 1.13 1.04 2.17", "O -2.44 -0.38 0.42", "O -1.93 1.96 -1.71", "O -1.36 -1.01 -2.40", "O 0.47 0.74 -0.41"], "next_state_found": {"method": "HSE06", "higher_by_eV": {"HSE06": 0.12}, "net_spin_μB": 1, "structure": "One Ga lies on a 4-fold site of Si, with 4 O at 1.76 to 1.95 Å. One Sn lies on a 4-fold site of Si, with 4 O at 1.88 to 2.02 Å. Those two atoms are 3.54 Å apart. Its largest moments, in μB, are 0.92 on O."}}, {"method": "HSE06", "charge": -1, "stable_for_fermi_levels_eV": [1.59, 7.2], "net_spin_μB": 0, "structure": "One Sn lies on a 4-fold site of Si, with 4 O at 1.87 to 1.93 Å. One Ga lies on a 4-fold site of Si, with 4 O at 1.79 to 1.82 Å. Those two atoms are 3.18 Å apart.", "energy_eV": {"HSE06": -8525.973}, "of_which_Kumagai_Oba_correction_eV": 0.203, "nearest_atoms": ["Sn -1.27 0.22 -0.93", "Ga 1.27 -0.22 0.93", "O 2.94 -0.51 0.34", "O 1.16 0.90 2.34", "O 0.32 -1.70 1.32", "O 0.51 0.61 -0.49", "O -2.03 1.85 -1.59", "O -2.45 -0.45 0.43", "O -1.44 -1.08 -2.35"]}, {"method": "HSE06", "charge": -2, "stable_for_fermi_levels_eV": [7.2, 7.78], "net_spin_μB": 1, "structure": "One Sn lies 0.41 Å from a 4-fold site of Si, with 4 O at 1.99 to 2.06 Å. One Ga lies 0.31 Å from a 4-fold site of Si, with 4 O at 1.81 to 1.82 Å. Those two atoms are 2.96 Å apart. Its largest moments, in μB, are 0.42 on Sn, 0.23 on O and 0.15 on O.", "energy_eV": {"HSE06": -8518.769}, "of_which_Kumagai_Oba_correction_eV": 1.097, "nearest_atoms": ["Sn -1.26 0.24 -0.74", "Ga 1.26 -0.24 0.74", "O 0.73 0.30 -0.90", "O 3.03 -0.43 0.37", "O 0.43 -1.76 1.31", "O 1.04 0.93 2.12", "O -2.01 1.85 -1.66", "O -1.46 -0.95 -2.36", "O -2.75 -0.86 0.15"]}], "search": {"charges_tried": [-3, -2, -1, 0, 1, 2], "r2SCAN_relaxations_in_the_small_cell": 239, "r2SCAN_relaxations_in_the_main_cell": 37, "HSE06_relaxations": 22}, "host_crystal": {"lattice": "relaxed in r²SCAN", "primitive_cell_Å": ["4.9208 0.0000 0.0000", "-2.4604 4.2615 0.0000", "0.0000 0.0000 5.4165"], "atoms_Å": ["Si 2.3079 0.0000 3.6110", "Si -1.1539 1.9987 1.8055", "Si 1.3064 2.2628 0.0000", "O -1.0889 3.1153 2.9720", "O 0.3069 1.7608 1.1665", "O 0.7820 3.6469 4.7775", "O 3.2424 0.6146 2.4444", "O 1.3715 1.1462 4.2499", "O 2.7673 2.5007 0.6389"], "static_permittivity_in_r2SCAN_xx_yy_zz": [4.4, 4.4, 4.6], "supercells": {"small": {"atoms": 72, "nearest_image_Å": 10.1}, "main": {"atoms": 144, "nearest_image_Å": 13, "matrix": [[-2, 1, 0], [-2, -3, 0], [2, 1, 2]], "k_point": [0.23, -0.23, -0.25]}, "large": {"atoms": 288, "nearest_image_Å": 16.9}}}, "notes_on_the_results": {"notes_with_values_in_HSE06_unless_they_name_another_method": ["Ga_Si–Sn_Si(-2) has more electrons than such parts usually hold, near the conduction band, so some may be the host's own.", "Ga_Si–Sn_Si(-3) has a state in which atoms of the host have left their sites, which isn't counted, whether the host or a guest holds the further electrons. It would lie under the more positive charges for a Fermi level above 6.60 eV.", "Ga_Si–Sn_Si(+1) has a state in which atoms of the host have joined or left their sites to take the further holes, which isn't counted. It would lie under the less positive charges for a Fermi level below 0.80 eV. The state that is given lies 0.64 eV above it.", "Ga_Si–Sn_Si(+2) has a state in which atoms of the host have joined or left their sites to take the further holes, which isn't counted. It would lie under the less positive charges for a Fermi level below 0.70 eV.", "Sn_Si(-2) has a state in which atoms of the host have left their sites, which isn't counted, whether the host or a guest holds the further electrons. It would lie under the more positive charges for a Fermi level above 6.16 eV."]}, "run_times": ["search of many r²SCAN relaxations, four at a time, in the small cell, 8 runs (72 atoms): 322 to 1,652 s each on 16 vCPUs (AMD EPYC).", "r²SCAN relaxation, in the main cell, 38 runs: 29 to 378 s each on 8 vCPUs (AMD EPYC, Intel Xeon).", "HSE06 band edges, in the primitive cell (9 atoms): 14 s on 32 vCPUs (AMD EPYC).", "r²SCAN band edges, in the primitive cell, 2 runs (9 atoms): 5 to 16 s each on 32 vCPUs (AMD EPYC).", "HSE06 relaxation, in the main cell, 23 runs: 5 to 19 s each on one H100.", "r²SCAN relaxation, in the large cell: 27 s on 32 vCPUs (AMD EPYC).", "r²SCAN relaxation, in the large cell, 4 runs: 6 to 11 s each on one H100.", "PBE0 relaxation, in the main cell, 5 runs: 5 to 10 s each on one H100.", "PBE0 band edges, in the primitive cell (9 atoms): 12 s on 32 vCPUs (AMD EPYC)."]}